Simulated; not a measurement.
{"material": "amorphous SiO₂/largely crystalline HfO₂ with an oxide layer of 50% Lu and 50% Sc", "family": "dipole layers between amorphous silica and largely crystalline hafnia", "design": {"dopant": "Sc", "codopant": "Lu", "share": 50}, "added_cations_1e14_per_cm2": {"Lu": 3.63, "Sc": 3.63}, "method": "Learned potentials made this structure. NEP89 quenched the two films, and PET-MAD relaxed them, and then, with every mass set to 25 u, melted the middle of the stack at 5000 K, held it at 3200 K for 4.5 ps, cooled it to 1400 K in 9 ps and then to 100 K, and relaxed it. r²SCAN at 500 eV (PAW, Γ point, dipole correction) then relaxed it for up to 12 steps, towards 0.12 eV/Å. Atoms tagged 0 stayed where the potentials put them, and those tagged 2 moved as one body. The undoped stacks' and crystalline oxides' values were calculated beforehand in the DFT code, with the same PAW files. A threshold shift is the vacuum step of a blank, which is the same stack with a layer of HfO₂, less this stack's.", "check_against_measurements": "This method missed its check: for six elements, differences between mean shifts were 0.32 V off, where 0.25 was allowed and predicting no change gives 0.44. That supports a large change's direction, and not its size. The other quantities are unchecked. No measured shift was compared for Lu. Measured with Sc alone, in other stacks: −0.05 V for a whole film of its oxide, with fixed charge taken out (Adachi et al., ECS Transactions 11(4), 157, 2007).", "limits": "There is no silicon channel, gate metal or fixed charge, and the layer was put at the interface by hand. The potentials have no explicit long-range electrostatics. PET-MAD's energies favour large dipoles more than r²SCAN's do, so it probably exaggerates differences between layers. The slab's free faces can set its gap. The melt's height is fixed by an assumed volume for each oxide, which the added thickness mostly repeats.", "note": "This is one small glass. Its step scatters from glass to glass by 0.6 to 1.2 V, depending on the layer, so only the mean of many is a prediction. A state's shares are as the DFT code divides it among the atoms, and another division would give other shares.", "zero_of_the_shifts": "The blank only adds HfO₂ to HfO₂, which should shift nothing, yet its vacuum step lies 0.26 ± 0.05 V from that of the stack with no layer, for an unknown cause. So the zero of these shifts is unsure by about that much, and those from the blank were mostly more negative than the measured ones. This layer's mean shift is negative from the blank and positive from the stack with no layer, so the calculation doesn't show which way it moves a threshold.", "threshold_shift_of_all_cells_V": {"mean": -0.151, "standard_error": 0.079, "cells": 128, "mean_from_the_stack_with_no_layer": 0.113}, "r2SCAN": {"vacuum_step_hafnia_less_silica_eV": -3.216, "slab_gap_eV": 3.153, "highest_filled_state_shares": {"Si": 0.03, "O": 0.96, "Hf": 0.0, "Lu": 0.01, "Sc": 0.0}, "lowest_empty_state_shares": {"Si": 0.0, "O": 0.39, "Hf": 0.61, "Lu": 0.0, "Sc": 0.0}, "threshold_shift_V": 1.522, "largest_force_left_eV_per_angstrom": 0.107, "dopants": {"Lu": {"effective_coordination_number": 5.5, "oxygen_bond_angstrom": 2.222, "share_of_its_oxygens_on_Si": 0.45, "share_of_its_oxygens_on_Hf": 0.55}, "Sc": {"effective_coordination_number": 5.34, "oxygen_bond_angstrom": 2.114, "share_of_its_oxygens_on_Si": 0.29, "share_of_its_oxygens_on_Hf": 0.76}}, "Si_O_Si_bridges": 42, "oxygens_on_one_Si": 13, "O_O_bonds": 0}, "structure_from_the_learned_potentials": {"cell_angstrom": [10.5, 10.5, 29.0], "elements": "Si O O O O O Si O O O O O Si Si O Si O O O Si O O O Si O Si Si Si O O Si Si O Si Si Si O O O Si Si O Si O O Si O O O O O Si O Si O O O O Si O Si O Si O O O O O O O O O O O O O O O Hf Hf O O O O O Hf Hf Hf Hf O O O O O O O Hf O Hf Hf O Hf O Hf Hf O O O O O Hf O O O O O O Hf O O O Hf O O Hf Hf O Hf O O Hf O Hf Hf O Hf O O O O O O Hf Hf O Lu Lu O Sc Sc Sc O O Lu O Lu O O O O O O Sc O", "tags": "11011111001111111000010010000111011000100000100000101010101000101110011111122212122121211121221121222221222111211212211212111112221221221112221111111111111111111111", "positions_angstrom": [[3.48, 1.237, 14.552], [0.462, 7.598, 17.751], [5.498, 1.942, 7.86], [7.251, 9.296, 11.624], [5.125, 7.322, 15.038], [4.866, 8.173, 11.742], [2.098, 6.177, 9.453], [5.721, 5.689, 13.054], [8.62, 5.064, 6.761], [3.021, 6.167, 8.067], [7.377, 4.402, 11.514], [9.593, 4.477, 10.942], [6.29, 8.184, 10.95], [4.576, 6.05, 14.155], [2.337, 8.772, 12.248], [9.679, 6.376, 13.506], [6.922, 6.735, 10.901], [2.45, 4.68, 5.858], [6.457, 4.384, 8.089], [3.416, 8.642, 6.322], [3.221, 0.674, 7.5], [8.405, 5.804, 9.225], [1.993, 8.897, 7.118], [6.089, 3.212, 7.038], [9.815, 4.794, 13.812], [8.752, 9.887, 7.383], [2.376, 6.126, 6.552], [6.188, 8.374, 7.873], [5.011, 3.895, 6.035], [3.869, 1.684, 10.054], [3.379, 7.584, 11.943], [6.1, 4.242, 12.471], [9.232, 0.253, 6.083], [8.275, 5.713, 10.865], [4.414, 1.837, 11.626], [0.744, 7.982, 7.644], [3.233, 3.182, 7.853], [9.786, 8.64, 7.555], [1.003, 7.37, 9.151], [7.53, 5.58, 7.877], [8.826, 3.444, 6.662], [0.48, 1.343, 7.701], [0.002, 1.269, 6.141], [3.533, 9.895, 5.291], [3.02, 6.648, 10.678], [3.462, 3.5, 6.254], [7.404, 2.807, 6.19], [4.726, 8.61, 7.255], [8.807, 0.345, 8.702], [3.287, 2.171, 5.347], [5.973, 5.602, 19.413], [3.953, 1.818, 8.402], [3.324, 6.614, 13.296], [2.821, 0.724, 5.894], [1.485, 4.702, 9.861], [9.991, 2.781, 5.734], [4.906, 3.397, 11.796], [9.069, 2.975, 8.204], [7.162, 0.322, 12.161], [6.768, 6.92, 7.454], [9.789, 1.638, 8.761], [0.836, 6.633, 6.714], [0.5, 3.706, 10.726], [7.237, 9.408, 7.209], [5.62, 0.808, 11.867], [0.101, 2.224, 10.064], [0.873, 3.281, 12.263], [3.229, 7.18, 5.641], [1.272, 0.677, 5.38], [0.599, 7.173, 13.807], [8.937, 6.908, 14.888], [6.024, 8.67, 9.428], [7.718, 9.289, 16.255], [8.861, 5.373, 20.064], [6.048, 8.833, 19.853], [10.013, 5.38, 23.66], [1.956, 5.386, 23.699], [7.524, 3.638, 21.891], [5.975, 3.361, 15.545], [0.808, 0.131, 23.279], [10.419, 9.895, 14.638], [10.05, 3.63, 21.702], [1.957, 8.88, 23.699], [2.138, 8.113, 15.805], [4.758, 5.392, 23.64], [10.244, 0.004, 19.596], [3.388, 8.885, 22.164], [10.353, 3.784, 19.603], [4.799, 7.25, 19.424], [3.497, 8.885, 20.031], [4.759, 1.892, 23.642], [5.784, 7.993, 17.552], [10.05, 7.132, 21.703], [4.799, 7.137, 21.682], [0.806, 5.552, 19.43], [9.24, 1.879, 19.979], [8.641, 5.388, 22.187], [7.491, 2.021, 16.252], [8.64, 1.888, 22.186], [0.808, 7.133, 23.281], [7.526, 7.14, 21.891], [6.049, 0.14, 23.274], [4.758, 8.889, 23.638], [8.756, 0.388, 15.173], [0.81, 3.632, 23.281], [2.27, 0.132, 21.881], [4.798, 3.635, 21.686], [4.44, 4.694, 15.027], [2.288, 1.963, 15.469], [3.56, 5.358, 19.98], [6.05, 3.639, 23.274], [3.767, 10.209, 17.744], [1.391, 3.108, 18.549], [7.198, 5.39, 23.704], [3.901, 1.838, 19.894], [2.272, 3.635, 21.884], [10.013, 8.888, 23.658], [7.448, 9.124, 18.297], [8.79, 8.945, 19.941], [1.96, 1.881, 23.699], [6.511, 0.499, 18.624], [6.05, 7.14, 23.271], [9.047, 0.168, 17.942], [1.319, 0.346, 18.43], [7.598, 5.128, 18.378], [7.953, 1.907, 18.166], [6.861, 5.044, 16.507], [3.39, 1.885, 22.167], [7.201, 1.891, 23.709], [7.522, 0.141, 21.892], [4.785, 3.752, 19.546], [7.198, 8.891, 23.704], [3.388, 5.387, 22.166], [4.783, 10.469, 19.542], [2.27, 7.135, 21.879], [8.64, 8.891, 22.185], [0.788, 8.768, 19.952], [9.08, 3.701, 18.042], [8.297, 7.064, 18.067], [4.797, 0.138, 21.685], [10.018, 1.882, 23.655], [10.048, 0.128, 21.7], [10.033, 7.171, 19.491], [1.577, 9.004, 14.077], [6.62, 3.245, 18.883], [2.347, 5.159, 17.944], [8.933, 3.044, 12.606], [8.189, 1.389, 11.586], [2.052, 8.86, 18.417], [2.612, 1.782, 17.661], [4.083, 8.602, 16.298], [9.705, 2.105, 14.494], [3.306, 10.114, 14.742], [0.873, 3.444, 14.471], [7.468, 0.222, 13.772], [7.125, 7.229, 15.878], [3.36, 7.221, 17.945], [3.899, 3.552, 17.768], [6.79, 3.41, 13.732], [1.208, 5.05, 16.103], [9.06, 6.633, 12.053], [4.836, 1.773, 15.244], [0.429, 6.831, 15.903], [3.391, 1.599, 12.924]]}, "structure_after_r2SCAN": {"cell_angstrom": [10.5, 10.5, 29.0], "elements": "Si O O O O O Si O O O O O Si Si O Si O O O Si O O O Si O Si Si Si O O Si Si O Si Si Si O O O Si Si O Si O O Si O O O O O Si O Si O O O O Si O Si O Si O O O O O O O O O O O O O O O Hf Hf O O O O O Hf Hf Hf Hf O O O O O O O Hf O Hf Hf O Hf O Hf Hf O O O O O Hf O O O O O O Hf O O O Hf O O Hf Hf O Hf O O Hf O Hf Hf O Hf O O O O O O Hf Hf O Lu Lu O Sc Sc Sc O O Lu O Lu O O O O O O Sc O", "tags": "11011111001111111000010010000111011000100000100000101010101000101110011111122212122121211121221121222221222111211212211212111112221221221112221111111111111111111111", "positions_angstrom": [[3.42, 1.175, 14.406], [0.308, 7.634, 17.488], [5.498, 1.942, 7.86], [7.239, 9.232, 11.609], [5.007, 7.235, 14.852], [4.854, 8.159, 11.742], [2.081, 6.174, 9.412], [5.627, 5.636, 12.884], [8.62, 5.064, 6.761], [3.021, 6.167, 8.067], [7.337, 4.365, 11.368], [9.576, 4.456, 10.902], [6.258, 8.15, 10.911], [4.459, 5.977, 13.961], [2.294, 8.78, 12.052], [9.63, 6.34, 13.341], [6.851, 6.688, 10.806], [2.45, 4.68, 5.858], [6.457, 4.384, 8.089], [3.416, 8.642, 6.322], [3.221, 0.674, 7.5], [8.454, 5.83, 9.175], [1.993, 8.897, 7.118], [6.089, 3.212, 7.038], [9.742, 4.768, 13.673], [8.752, 9.887, 7.383], [2.376, 6.126, 6.552], [6.188, 8.374, 7.873], [5.011, 3.895, 6.035], [3.802, 1.612, 10.016], [3.352, 7.589, 11.828], [6.045, 4.201, 12.297], [9.232, 0.253, 6.083], [8.233, 5.695, 10.773], [4.372, 1.786, 11.54], [0.744, 7.982, 7.644], [3.233, 3.182, 7.853], [9.786, 8.64, 7.555], [0.994, 7.373, 9.154], [7.53, 5.58, 7.877], [8.826, 3.444, 6.662], [0.48, 1.343, 7.701], [0.002, 1.269, 6.141], [3.533, 9.895, 5.291], [3.064, 6.616, 10.595], [3.462, 3.5, 6.254], [7.404, 2.807, 6.19], [4.726, 8.61, 7.255], [8.807, 0.345, 8.702], [3.287, 2.171, 5.347], [5.849, 5.565, 19.121], [3.953, 1.818, 8.402], [3.204, 6.597, 13.161], [2.821, 0.724, 5.894], [1.456, 4.707, 9.798], [9.991, 2.781, 5.734], [4.856, 3.35, 11.646], [9.069, 2.975, 8.204], [7.115, 0.283, 12.052], [6.768, 6.92, 7.454], [9.789, 1.638, 8.761], [0.836, 6.633, 6.714], [0.499, 3.717, 10.672], [7.237, 9.408, 7.209], [5.566, 0.753, 11.8], [0.083, 2.217, 10.078], [0.942, 3.325, 12.191], [3.229, 7.18, 5.641], [1.272, 0.677, 5.38], [0.546, 7.154, 13.594], [8.901, 6.894, 14.716], [5.989, 8.692, 9.421], [7.588, 9.238, 16.005], [8.738, 5.34, 19.78], [5.927, 8.802, 19.586], [9.882, 5.344, 23.352], [1.824, 5.349, 23.392], [7.392, 3.601, 21.584], [5.871, 3.319, 15.345], [0.676, 0.094, 22.972], [10.348, 9.862, 14.455], [9.919, 3.593, 21.395], [1.826, 8.843, 23.392], [2.03, 8.122, 15.607], [4.626, 5.355, 23.333], [10.13, -0.036, 19.293], [3.257, 8.848, 21.857], [10.237, 3.758, 19.297], [4.688, 7.218, 19.127], [3.374, 8.851, 19.735], [4.628, 1.855, 23.335], [5.668, 7.963, 17.299], [9.918, 7.095, 21.396], [4.667, 7.1, 21.375], [0.674, 5.531, 19.107], [9.123, 1.839, 19.696], [8.51, 5.351, 21.88], [7.408, 2.01, 16.023], [8.509, 1.851, 21.879], [0.677, 7.096, 22.974], [7.395, 7.103, 21.584], [5.917, 0.103, 22.967], [4.626, 8.853, 23.331], [8.722, 0.379, 15.039], [0.678, 3.595, 22.974], [2.138, 0.095, 21.574], [4.666, 3.598, 21.379], [4.307, 4.605, 14.802], [2.212, 1.879, 15.311], [3.441, 5.315, 19.699], [5.919, 3.602, 22.966], [3.652, 10.186, 17.475], [1.289, 3.074, 18.297], [7.066, 5.353, 23.396], [3.77, 1.799, 19.595], [2.141, 3.598, 21.577], [9.882, 8.852, 23.351], [7.322, 9.094, 18.017], [8.668, 8.928, 19.646], [1.828, 1.845, 23.391], [6.403, 0.466, 18.358], [5.919, 7.103, 22.964], [8.953, 0.154, 17.614], [1.212, 0.312, 18.167], [7.483, 5.098, 18.093], [7.837, 1.877, 17.92], [6.749, 5.026, 16.24], [3.258, 1.848, 21.86], [7.069, 1.854, 23.402], [7.391, 0.105, 21.585], [4.684, 3.722, 19.259], [7.066, 8.854, 23.397], [3.257, 5.35, 21.859], [4.668, 10.431, 19.244], [2.138, 7.098, 21.572], [8.509, 8.854, 21.878], [0.668, 8.738, 19.679], [8.966, 3.673, 17.758], [8.178, 7.027, 17.799], [4.665, 0.101, 21.378], [9.886, 1.845, 23.348], [9.917, 0.092, 21.392], [9.903, 7.145, 19.193], [1.487, 8.992, 13.85], [6.511, 3.217, 18.619], [2.272, 5.109, 17.683], [8.865, 2.981, 12.458], [8.119, 1.342, 11.424], [1.925, 8.826, 18.118], [2.531, 1.73, 17.43], [3.98, 8.574, 16.029], [9.672, 2.071, 14.342], [3.252, 10.052, 14.536], [0.833, 3.432, 14.325], [7.421, 0.257, 13.66], [7.032, 7.195, 15.604], [3.241, 7.179, 17.676], [3.813, 3.516, 17.492], [6.715, 3.359, 13.559], [1.148, 5.055, 15.887], [9.0, 6.641, 11.917], [4.762, 1.696, 15.127], [0.361, 6.83, 15.675], [3.328, 1.579, 12.812]]}, "run_times": ["melt and quench of 2 cells with the learned potential PET-MAD, 64 runs (164 atoms): 2,068 to 5,318 s each on 4 vCPUs (AMD EPYC, Intel Xeon).", "r²SCAN relaxation, 128 runs (164 atoms): 130 to 958 s each on 16 vCPUs (AMD EPYC, Intel Xeon).", "HSE06 single point, 4 runs (164 atoms): 495 to 709 s each on 16 vCPUs (AMD EPYC)."]}